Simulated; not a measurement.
{"formula": "Ca2Ir2Ge2C", "space_group": "C2/m", "property": "orbital make-up of the electronic states", "method": {"name": "r²SCAN, with Löwdin's projections of the states", "program": "our DFT code", "known_error": "In our tests on 61 crystals, our DFT code and VASP agreed within 0.05 eV on a centre and 1 point on a share nine times in ten, but another choice of orbitals often changes a share by 10 to 60% of itself, and typically moves a centre by 0.1 eV, or by 0.3 for an early metal's d and 0.7 for a metal's p."}, "notes": ["Our DFT code projects the states on free atoms' orbitals, made orthogonal by Löwdin's method, and our own script averages over energy, so counts and shares are approximate.", "A shell's centre is the mean energy of the middle 80% of its filled states, over all its element's atoms, and its marks are the means around their 10% and 90% points. Its count includes its share of the bonds, so a formally empty shell has one too.", "Energies are from the Fermi level, and states are counted down to −12 eV, or −17 for Ge 4s, Ge 4p and C 2p. A shell may have gaps between its marks, so its centre is a mean and needn't be a level. Weight in a distant band can pull a mark far out, and the centre too.", "Densities of states are of both spins, and are converged to about 5%, except beside narrow peaks and in dips. Those at the Fermi level are averaged over about 0.1 eV, so beside a steep edge they take in its tail.", "The rest of the states lies in shells that aren't named, such as most elements' outer s, or in no orbital, as between the atoms. Most metals' empty p shells aren't projected on, so their neighbours' counts and shares take in part of that weight.", "The empty d shell of Ca is projected on for the shares, and not for the counts.", "The d shell of Ca is wide enough to take in part of the neighbours' states, so its weight at the Fermi level can be too high.", "These states are calculated without spin–orbit coupling, which would split Ir 5d."], "values": {"filled_shells": {"Ir 5d": {"electrons_per_atom": 7.8, "centre_eV": -3.87, "lower_mark_eV": -6.4, "upper_mark_eV": -1.6}, "Ge 4s": {"electrons_per_atom": 1.6, "centre_eV": -9.18, "lower_mark_eV": -10.7, "upper_mark_eV": -3.1}, "Ge 4p": {"electrons_per_atom": 3.2, "centre_eV": -3.55, "lower_mark_eV": -6.2, "upper_mark_eV": -0.9}, "C 2p": {"electrons_per_atom": 3.3, "centre_eV": -5.19, "lower_mark_eV": -6.9, "upper_mark_eV": -1.7}}, "states_at_the_fermi_level_per_eV_per_atom": 0.42, "mean_states_per_eV_per_atom_in_ranges_from_the_fermi_level": {"−1.5 to 0 eV": 0.33, "−0.3 to 0 eV": 0.42, "0 to 0.3 eV": 0.41, "0 to 1.5 eV": 0.38}, "shares_at_the_fermi_level_percent": {"Ir 5d": 33, "Ge 4p": 24, "Ca 3d": 24, "C 2p": 9, "Ge 4s": 2, "the rest": 9}, "states_at_the_fermi_level_per_eV_per_atom_of_its_element": {"Ca 3d": 0.35, "Ir 5d": 0.48, "Ge 4s": 0.029, "Ge 4p": 0.36, "C 2p": 0.25}}, "structure": {"cell": {"a": 11.197, "b": 4.129, "c": 7.087, "beta": 128.95}, "sites": [["Ca", "4i", 0.4354, 0, 0.7042], ["Ir", "4i", 0.1929, 0, 0.0825], ["Ge", "4i", 0.156, 0, 0.6976], ["C", "2a", 0, 0, 0]], "relaxed_in": "r²SCAN", "starting_structure": "a calculated one from the Alexandria database"}, "ground_state": {"method": "r²SCAN", "program": "our DFT code", "energy_above_hull_meV_per_atom": 13, "magnetic_order": "none"}, "notes_on_the_results": {"notes": ["Within 1.5 eV of the Fermi level the density of states, per eV and atom and averaged over about 0.1 eV, is highest (0.74) at the upper end of that range. Within 1.5 eV of the Fermi level it is lowest (0.20) at −0.60 eV."]}, "run_times": {"this_property": ["Our DFT code, r²SCAN single point with density of states, 2 runs (7 atoms, 10×10×10 k-mesh, 18×18×18 k-mesh for the density of states): 46 to 60 s each on 16 vCPUs (AMD EPYC).", "Of these, the runs added for the analysis of the shells (methods run: r²SCAN) used 12 vCPU-minutes.", "Of these, the runs added for the analysis of the Fermi level (methods run: r²SCAN) used 16 vCPU-minutes.", "A calculation may also rest on runs that weren't added for it."]}}